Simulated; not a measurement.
{"property": "core-level binding energies and their shifts (XPS)", "surface": "bare Ir(111)", "species": "WOCl4 (tetrachlorooxotungsten), adsorbed whole. Its W is bonded to 2 Ir of the surface; 3 of its Cl are each bonded to 1 Ir of the surface; its O is bonded to 1 Ir of the surface.", "structure_from": "r²SCAN+rVV10 in our DFT code relaxed it, after a search with a learned potential. It's the lowest structure found in which the adsorbate stays whole, but the search also met a lower product of a reaction. In that functional it lies at -2.93 eV from the clean slab and the free adsorbate.", "series": ["Core levels after adsorption of compounds of W on bare Ir(111), changing the ligands", "Core levels after adsorption of WOCl4 on the close-packed faces of bare metals, changing the metal"], "slab": "The slab was cut from the bulk crystal, with 4 atomic layers. The lowest 2 are held at the bulk's places. Here its cell has 64 Ir, W, O and 4 Cl in all, on 1.02 nm², which makes 0.98 of the added species per nm².", "definition": "A binding energy is the energy that takes one electron out of that atom's core shell, with the other electrons relaxed and the nuclei held, as in the main line of an X-ray photoelectron spectrum (XPS). It counts from the Fermi level. For a shift from a gas, the clean face's work function is added. A shift is this line less the other, so that a positive one is a higher binding energy. Its initial-state part is the change in the depth of the shell's Kohn–Sham level without a hole, and its final-state part is the rest, which is negative where the hole is better screened. Satellites, multiplets and vibrations are left out.", "method": "Plane-wave PAW DFT in VASP 6.6.1, in r²SCAN, RPBE and PBEsol, all on that one structure, with a cutoff of 450 eV, real-space projectors, Gaussian smearing of 0.15 eV, a shifted 3×3 mesh, and the Coulomb kernel cut off across the vacuum. The PAW files are Ir, W_sv_GW, O and Cl_GW. Each energy is the difference of two self-consistent total energies, with and without the hole (ΔSCF). The hole is spherical and has no spin, and the rest of the core is frozen. The runs have no spin. The electron goes to the Fermi level. Our own classical correction, for a charge and its mirror image with the calculated dipole, takes out the repulsion of the hole's periodic images. Charges are Bader's, from critic2, and count the hole's own. They're only a rough guide to a shift, since a hole makes its atom's basin swell, and the border between two atoms of one element moves easily. So a species' gain of Bader electrons overstates what the hole draws from the slab, most of all where its atom is bonded to the surface. A bond here is a distance within about 0.4 Å of the sum of two covalent radii.", "scale": "The calculation gives only differences, so each functional is made to match one measured line of each element, which no shift depends on: W 4f7/2 at 31.4 eV from the Fermi level in tungsten (as given by the X-Ray Data Booklet); Cl 2p3/2 at 207.39 eV in HCl gas (as given by Beach, 1985); O 1s at 539.9 eV in H2O gas (as given by Ozaki et al., 2016); Ir 4f7/2 at 60.8 eV from the Fermi level in iridium (as given by the X-Ray Data Booklet).", "known_errors": "Our lab check was on faces of metals, clean and with atoms or small molecules. r²SCAN missed 19 measured shifts of the substrate's own top atoms by 0.07 eV on average, or 20% of their mean size (RPBE by 0.06 eV and PBEsol by 0.06 eV), and by 0.1 at most, and had the right sign in 15 of the 15 of 0.2 eV or more. It missed 34 binding energies by 0.20 eV on average, or 0.05% (RPBE by 0.26 eV and PBEsol by 0.27 eV), and by 0.7 at most. In a change of those from one species or surface to another it missed by 0.29 eV, or 23% of the changes' mean size. That met our own marks. It had no case like this one, with such a species on this sort of substrate, so these values' errors may be larger. A transition metal's own line in a compound is less sure: r²SCAN missed 6 measured shifts of Ti, Cr, Fe and Co between gases by 0.45 eV on average, or 18% (HSE06 by 0.30 eV). The scale of W is set in a metallic crystal, and carries over to other materials less well. On such scales r²SCAN's binding energies of gases were off from measurements by -0.1 to +0.1 eV for Sn, -1.2 to -0.3 eV for Ti, -1.1 to -0.3 eV for Cr, +0.3 to +0.4 eV for Fe and +0.2 to +0.9 eV for Co (at most 0.3%), and no other element was tested. A distance between such a line and another element's has that error too, and shifts between like compounds should be surer. On the molecules by which we chose the PAW files, r²SCAN's shifts differed on average from those of all-electron PySCF, whose whole core relaxes, by 0.07 eV for W (1%; 4 molecules; 0.03 eV in the final-state part alone), 0.09 eV for Cl (3%; 7 molecules; 0.03 eV in the final-state part alone) and 0.03 eV for O (2%; 8 molecules; 0.05 eV in the final-state part alone). No all-electron calculation has tested the frozen core of Ir. In tests on Al, Cu or Ru, a line moved by 0.02 eV on average and 0.07 at most with the holes twice as far apart, at the same coverage (6 holes, in PBEsol); by 0.01 eV on average and 0.02 at most with a finer k-mesh (6 holes, in PBEsol); by 0.04 eV on average and 0.14 at most with a cutoff of 600 eV and exact projectors (6 holes, in r²SCAN). At the top of a tall species the holes' distance moved one by 0.11 eV. No thicker slab of a metal was tested. No shift of a surface species from a free molecule was checked against measurements, and such a one also has the error of the face's vacuum level. The lines are for this coverage, and include the field of the species in the other cells. In three PBEsol tests outside metals, a quarter of the coverage moved a line by 0.14 to 0.37 eV, or 14 to 27% of the species' change to the vacuum level. A line also depends on its structure: bonds 0.02 Å shorter moved one molecule's Hf 4f by 0.22 eV.", "doubts_on_the_structure": ["It counts as whole, but has 1 W–Cl bond stretched by over 18%, and so has gone part of the way to a reaction."], "substrate": {"about": "Its own lines are of a hole in a supercell of 64 atoms of the bulk crystal, at the slab's calculated lattice. The scales' crystals have lattices of their own, so even a pure metal's line can differ a little from the one that sets its scale.", "binding_energy_eV": {"Ir 4f7/2": {"r²SCAN": 60.81, "RPBE": 60.81, "PBEsol": 60.81}}, "clean_face's_work_function_eV": {"r²SCAN": 5.56, "RPBE": 5.35, "PBEsol": 5.64}, "work_function_with_the_species_in_r²SCAN_eV": 5.71}, "lines": [{"line": "W 4f7/2", "atom": "W1", "which_is": "W in WOCl4, bonded to O and 4 Cl, and to 2 Ir of the surface", "atoms_like_it_with_itself": 1, "bond_lengths_ang": {"O": [1.77], "Cl": [2.29, 2.4, 2.55, 2.78], "surface Ir": [2.5, 2.86]}, "height_over_the_clean_face's_outermost_heavy_atom_ang": 2.2, "binding_energy_eV": {"r²SCAN": 33.02, "RPBE": 32.88, "PBEsol": 32.84}, "shifts": [{"from": "free WOCl4's W bonded to O and 4 Cl", "eV": {"r²SCAN": -4.31, "RPBE": -4.18, "PBEsol": -3.92}, "initial-state_part_in_r²SCAN_eV": -1.0, "final-state_part_in_r²SCAN_eV": -3.31}], "in_r²SCAN": {"bader_charge_without_and_with_the_hole_e": [2.09, 1.63], "species'_gain_of_bader_electrons_with_the_hole": 1.19, "correction_for_the_hole's_images_already_included_eV": 0.0}}, {"line": "Cl 2p3/2", "atom": "Cl2", "which_is": "Cl in WOCl4, bonded to W, and to Ir of the surface", "atoms_like_it_with_itself": 1, "bond_lengths_ang": {"W": [2.78], "surface Ir": [2.38]}, "height_over_the_clean_face's_outermost_heavy_atom_ang": 2.4, "binding_energy_eV": {"r²SCAN": 197.68, "RPBE": 197.79, "PBEsol": 197.84}, "shifts": [{"from": "free WOCl4's Cl bonded to W", "eV": {"r²SCAN": -2.76, "RPBE": -2.76, "PBEsol": -2.53}, "initial-state_part_in_r²SCAN_eV": -0.13, "final-state_part_in_r²SCAN_eV": -2.63}], "in_r²SCAN": {"bader_charge_without_and_with_the_hole_e": [-0.46, 0.01], "species'_gain_of_bader_electrons_with_the_hole": 0.67, "correction_for_the_hole's_images_already_included_eV": -0.01}}, {"line": "Cl 2p3/2", "atom": "Cl3", "which_is": "Cl in WOCl4, bonded to W, and to Ir of the surface", "atoms_like_it_with_itself": 2, "bond_lengths_ang": {"W": [2.55], "surface Ir": [2.4]}, "height_over_the_clean_face's_outermost_heavy_atom_ang": 2.4, "binding_energy_eV": {"r²SCAN": 198.18, "RPBE": 198.28, "PBEsol": 198.32}, "shifts": [{"from": "free WOCl4's Cl bonded to W", "eV": {"r²SCAN": -2.27, "RPBE": -2.27, "PBEsol": -2.06}, "initial-state_part_in_r²SCAN_eV": 0.34, "final-state_part_in_r²SCAN_eV": -2.61}], "in_r²SCAN": {"bader_charge_without_and_with_the_hole_e": [-0.44, 0.02], "species'_gain_of_bader_electrons_with_the_hole": 0.69, "range_of_the_like_atoms'_initial-state_shifts_from_this_one_eV": [0.0, 0.44], "correction_for_the_hole's_images_already_included_eV": -0.01}}, {"line": "O 1s", "atom": "O4", "which_is": "O in WOCl4, bonded to W, and to Ir of the surface", "atoms_like_it_with_itself": 1, "bond_lengths_ang": {"W": [1.77], "surface Ir": [2.08]}, "height_over_the_clean_face's_outermost_heavy_atom_ang": 2.1, "binding_energy_eV": {"r²SCAN": 530.23, "RPBE": 530.29, "PBEsol": 530.47}, "shifts": [{"from": "free WOCl4's O bonded to W", "eV": {"r²SCAN": -3.06, "RPBE": -3.02, "PBEsol": -2.76}, "initial-state_part_in_r²SCAN_eV": -0.29, "final-state_part_in_r²SCAN_eV": -2.77}], "in_r²SCAN": {"bader_charge_without_and_with_the_hole_e": [-0.83, -0.62], "species'_gain_of_bader_electrons_with_the_hole": 0.87, "correction_for_the_hole's_images_already_included_eV": 0.0}}, {"line": "Cl 2p3/2", "atom": "Cl5", "which_is": "Cl in WOCl4, bonded to W", "atoms_like_it_with_itself": 1, "bond_lengths_ang": {"W": [2.29]}, "height_over_the_clean_face's_outermost_heavy_atom_ang": 4.5, "doubt": "The hole draws much of an electron from the slab, although it lies over 4 Å above the surface. That state may be weak in a spectrum, whose main line would then lie higher.", "binding_energy_eV": {"r²SCAN": 198.02, "RPBE": 198.12, "PBEsol": 198.14}, "shifts": [{"from": "free WOCl4's Cl bonded to W", "eV": {"r²SCAN": -2.43, "RPBE": -2.43, "PBEsol": -2.23}, "initial-state_part_in_r²SCAN_eV": -0.36, "final-state_part_in_r²SCAN_eV": -2.07}], "in_r²SCAN": {"bader_charge_without_and_with_the_hole_e": [-0.48, 0.05], "species'_gain_of_bader_electrons_with_the_hole": 0.87, "correction_for_the_hole's_images_already_included_eV": -0.1}}, {"line": "Ir 4f7/2", "atom": "Ir6", "which_is": "surface Ir bonded to 9 Ir, and to Cl and W of the species", "atoms_like_it_with_itself": 1, "bond_lengths_ang": {"Ir": "2.70 to 2.80", "species Cl": [2.41], "species W": [2.86]}, "height_over_the_clean_face's_outermost_heavy_atom_ang": 0.1, "binding_energy_eV": {"r²SCAN": 60.58, "RPBE": 60.58, "PBEsol": 60.59}, "shifts": [{"from": "the substrate's own line", "eV": {"r²SCAN": -0.22, "RPBE": -0.22, "PBEsol": -0.21}, "initial-state_part_in_r²SCAN_eV": -0.27, "final-state_part_in_r²SCAN_eV": 0.05}], "in_r²SCAN": {"bader_charge_without_and_with_the_hole_e": [-0.01, -0.15], "correction_for_the_hole's_images_already_included_eV": 0.0}}, {"line": "Ir 4f7/2", "atom": "Ir7", "which_is": "surface Ir bonded to 9 Ir, and to W of the species", "atoms_like_it_with_itself": 1, "bond_lengths_ang": {"Ir": "2.69 to 2.82", "species W": [2.5]}, "height_over_the_clean_face's_outermost_heavy_atom_ang": 0.0, "binding_energy_eV": {"r²SCAN": 60.55, "RPBE": 60.54, "PBEsol": 60.54}, "shifts": [{"from": "the substrate's own line", "eV": {"r²SCAN": -0.26, "RPBE": -0.27, "PBEsol": -0.27}, "initial-state_part_in_r²SCAN_eV": -0.43, "final-state_part_in_r²SCAN_eV": 0.17}], "in_r²SCAN": {"bader_charge_without_and_with_the_hole_e": [-0.23, -0.37], "correction_for_the_hole's_images_already_included_eV": 0.0}}, {"line": "Ir 4f7/2", "atom": "Ir8", "which_is": "surface Ir bonded to 9 Ir, and to Cl of the species", "atoms_like_it_with_itself": 2, "bond_lengths_ang": {"Ir": "2.68 to 2.79", "species Cl": [2.4]}, "height_over_the_clean_face's_outermost_heavy_atom_ang": 0.1, "binding_energy_eV": {"r²SCAN": 60.6, "RPBE": 60.6, "PBEsol": 60.61}, "shifts": [{"from": "the substrate's own line", "eV": {"r²SCAN": -0.21, "RPBE": -0.21, "PBEsol": -0.2}, "initial-state_part_in_r²SCAN_eV": -0.26, "final-state_part_in_r²SCAN_eV": 0.05}], "in_r²SCAN": {"bader_charge_without_and_with_the_hole_e": [0.09, -0.07], "correction_for_the_hole's_images_already_included_eV": 0.0}}, {"line": "Ir 4f7/2", "atom": "Ir9", "which_is": "surface Ir bonded to 9 Ir, and to O of the species", "atoms_like_it_with_itself": 1, "bond_lengths_ang": {"Ir": "2.66 to 2.82", "species O": [2.08]}, "height_over_the_clean_face's_outermost_heavy_atom_ang": 0.0, "binding_energy_eV": {"r²SCAN": 60.73, "RPBE": 60.72, "PBEsol": 60.73}, "shifts": [{"from": "the substrate's own line", "eV": {"r²SCAN": -0.08, "RPBE": -0.08, "PBEsol": -0.07}, "initial-state_part_in_r²SCAN_eV": -0.12, "final-state_part_in_r²SCAN_eV": 0.04}], "in_r²SCAN": {"bader_charge_without_and_with_the_hole_e": [0.13, -0.03], "correction_for_the_hole's_images_already_included_eV": 0.0}}], "agreement_of_the_functionals": {"shifts_whose_sign_they_agree_on": 8, "shifts_whose_sign_they_disagree_on": 0, "other_shifts_within_0.1_eV_of_zero_in_one_or_more": 1, "their_mean_span": "0.15 eV, or 9% of the shifts' mean size"}, "clean_face's_top_atoms'_binding_energies_in_r²SCAN_eV": ["Ir bonded to 9 Ir, 0.0 Å deep: 60.34", "Ir bonded to 12 Ir, 2.2 Å deep: 60.96"], "structure": {"about": "In Å, with z along the outward normal. The atoms with lines are numbered, and the rest of the species and the slab's nearest atoms follow.", "cell_ang": [[10.844, 0.0, 0.0], [-5.422, 9.391, 0.0], [0.0, 0.0, 22.0]], "atoms": ["W1 0.00 0.00 0.00", "Cl2 2.41 1.38 0.13", "Cl3 -2.15 1.37 0.15", "O4 -1.17 -1.32 -0.12", "Cl5 0.10 0.63 2.20", "Ir6 1.48 -1.26 -2.10", "Ir7 0.10 1.16 -2.21", "Ir8 -2.63 1.15 -2.19", "Ir9 -1.29 -1.29 -2.20", "Cl 1.69 -1.69 0.27", "Ir 2.83 1.15 -2.20", "Ir -1.25 -2.78 -4.41", "Ir -2.63 -3.60 -2.27", "Ir -2.60 -0.44 -4.38", "Ir -3.95 1.89 -4.41", "Ir 1.45 1.89 -4.42", "Ir -1.25 3.49 -2.28", "Ir 1.44 3.49 -2.27", "Ir -5.32 1.12 -2.26", "Ir -1.26 1.90 -4.43", "Ir 2.82 -3.60 -2.27", "Ir -4.00 -1.25 -2.26", "Ir -3.98 3.48 -2.27", "Ir 0.11 -0.45 -4.39", "Ir 0.09 -3.62 -2.28", "Ir 4.20 -1.25 -2.26", "Ir 2.80 -0.44 -4.38", "Ir 1.45 -2.78 -4.42"]}, "run_times": ["the ground state of a slab in VASP, in PBEsol and then RPBE and then r²SCAN (70 atoms): 2,850 s on 16 vCPUs (AMD EPYC).", "a core hole of a slab in VASP, in PBEsol and then RPBE and then r²SCAN, 9 runs (70 atoms): 1,796 to 3,218 s each on 16 vCPUs (AMD EPYC, Intel Xeon)."]}